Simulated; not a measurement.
{"formula": "YOF", "space_group": "R-3m", "property": "a dopant's or impurity's charge states, levels and formation energy", "of": {"defect": "interstitial Ar"}, "series": ["Guests between the atoms in YOF (R-3m)", "Ar between the atoms in different crystals"], "results": {"r²SCAN": {"method": {"name": "r²SCAN supercell at one k-point, searched from several starting structures in PBEsol, corrected for its size, and set against HSE06's band edges, with the energies of the states that are stable or nearly so from a larger supercell of 132 atoms", "program": "VASP 6.6.1 for the supercells and the alignment of the band edges, and our DFT code for the host's permittivities, gap in HSE06 and competing phases, with our own scripts for the search, the relaxations and the size correction", "known_error": "As it's run here, against 10 measured levels of interstitials (all in Si or Ge), this method was 0.08 eV off on average, or 7% of the gap (18% at worst), where guessing mid-gap is 27% off. Any that it didn't find in the gap (2) count as at its edge. That passed our mark. The tests of the method as it's run here weren't blind: the calculation, and our rules for which values count, were refined after results on those cases had been seen, though nothing was fitted to them. Formation energies were checked only for 8 interstitial 3d metals in Si, and were 0.43 eV (16%) from measured ones on average, and mostly too low.", "formation_energies": "They are VASP's, all lowered by 0.03 eV, which is our DFT code's difference from it on single points at a charge of 0, each with its own elements. That is because VASP's PAW files here are lighter."}, "values": {"host_band_gap_in_HSE06_eV": 6.64, "stable_charges": [0, -2], "further_charges_may_be_stable": true, "transition_levels": [{"charges": "0/-2", "above_valence_band_eV": 6.4, "below_conduction_band_eV": 0.24}], "formation_energy_with_fermi_level_at_valence_band_top_eV": {"0": 4.66, "-1": 11.07, "-2": 17.46}, "formation_energy_with_fermi_level_in_mid_gap_eV": 4.66, "growth_for_these_energies": {"favours_the_defect": "most", "chemical_potentials_from_elements_at_0_K_eV": {"Ar": 0.0}, "in_equilibrium_with": ["elemental Ar"]}}, "bader_charges": {"method": "Bader's partition of r²SCAN's density in our DFT code, on VASP's structures and spins, in units of e. They are usually much smaller than formal charges.", "doubt": "For this defect, or for many in silicon, our DFT code warned of the partition, or left some electrons in basins without a nucleus. So all these charges may be far off.", "by_the_cell's_charge": {"0": {"guest": -0.02, "nearest_neighbours": [{"element": "Y", "count": 6, "mean_charge": 2.27, "in_the_perfect_crystal": 2.29}, {"element": "O", "count": 2, "mean_charge": -1.44, "in_the_perfect_crystal": -1.44}, {"element": "F", "count": 6, "mean_charge": -0.85, "in_the_perfect_crystal": -0.85}]}, "−2": {"guest": -0.04, "nearest_neighbours": [{"element": "Y", "count": 4, "mean_charge": 2.26, "in_the_perfect_crystal": 2.29}, {"element": "O", "count": 2, "mean_charge": -1.44, "in_the_perfect_crystal": -1.44}, {"element": "F", "count": 6, "mean_charge": -0.85, "in_the_perfect_crystal": -0.85}]}}}, "second_code": {"method": "Our DFT code repeated the stable states in r²SCAN as single points on VASP's structures and spins, with its own PAW files and its own energies of the elements. It then searched each for a lower electronic state, with the spin free and the atoms held. The structures, the band edges, any change in a larger supercell and any hydrogen-like estimate are taken from the first calculation, so those aren't checked.", "levels_above_valence_band": {"(0/−2)": {"VASP_eV": 6.4, "dft_eV": 6.38, "difference_as_percent_of_the_gap": -0.3}}, "formation_energy_from_the_elements_in_mid_gap": {"VASP_eV": 4.69, "dft_eV": 4.66, "difference_as_percent": -0.7}, "search_by_charge": {"0": "It found no state more than 0.05 eV lower.", "−2": "It found no state more than 0.05 eV lower."}}}, "HSE06": {"method": {"name": "HSE06 supercell at one k-point, with the atoms relaxed from where r²SCAN left them after a search in PBEsol, and corrected for its size, with r²SCAN's changes of energy in a larger supercell of 132 atoms", "program": "Our DFT code, after the semilocal runs in VASP 6.6.1, with our own scripts for the search, the relaxations and the size correction", "known_error": "As it's run here, against 9 measured levels of interstitials (all in Si or Ge), this method was 0.13 eV off on average, or 12% of the gap (28% at worst), where guessing mid-gap is 26% off. Any that it didn't find in the gap (2) count as at its edge. That missed our pass mark, since it lacked over a fifth of the levels. It gave no value for 1 more. The tests of the method as it's run here weren't blind: the calculation, and our rules for which values count, were refined after results on those cases had been seen, though nothing was fitted to them."}, "values": {"host_band_gap_eV": 6.64, "stable_charges": [1, 0, -2], "further_charges_may_be_stable": true, "transition_levels": [{"charges": "+1/0", "above_valence_band_eV": 0.56, "below_conduction_band_eV": 6.07}, {"charges": "0/-2", "above_valence_band_eV": 6.46, "below_conduction_band_eV": 0.18}], "capture_of_a_carrier": {"charge_before": 1, "captures": "electron", "zero_phonon_line_eV": 6.07, "relaxation_energy_eV": 1.22, "mean_phonon_energy_meV": 56, "huang_rhys_factor": 21.9, "classical_barrier_to_nonradiative_capture_eV": 4.85, "emission_peak_if_radiative_eV": 4.86, "emission_width_at_300_K_eV": 0.69}}}, "DD-RSH-CAM": {"method": {"name": "DD-RSH-CAM supercell at one k-point, with the atoms relaxed from where r²SCAN left them after a search in PBEsol, and corrected for its size, with r²SCAN's changes of energy in a larger supercell of 132 atoms", "program": "Our DFT code, after the semilocal runs in VASP 6.6.1, with our own scripts for the search, the relaxations and the size correction", "known_error": "As it's run here, against 9 measured levels of interstitials (all in Si or Ge), this method was 0.23 eV off on average, or 20% of the gap (54% at worst), and mostly too high, where guessing mid-gap is 26% off. Any that it didn't find in the gap (2) count as at its edge. That missed our pass mark, since it lacked over a fifth of the levels. It gave no value for 1 more. The tests of the method as it's run here weren't blind: the calculation, and our rules for which values count, were refined after results on those cases had been seen, though nothing was fitted to them."}, "values": {"host_band_gap_eV": 8.52, "stable_charges": [1, 0, -2], "further_charges_may_be_stable": true, "transition_levels": [{"charges": "+1/0", "above_valence_band_eV": 2.05, "below_conduction_band_eV": 6.47}, {"charges": "0/-2", "above_valence_band_eV": 7.76, "below_conduction_band_eV": 0.77}], "capture_of_a_carrier": {"charge_before": 1, "captures": "electron", "zero_phonon_line_eV": 6.47, "relaxation_energy_eV": 1.76, "mean_phonon_energy_meV": 49, "huang_rhys_factor": 35.7, "classical_barrier_to_nonradiative_capture_eV": 3.17, "emission_peak_if_radiative_eV": 4.71, "emission_width_at_300_K_eV": 0.8}}}}, "agreement": "The functionals r²SCAN, HSE06 and DD-RSH-CAM agree that this defect can turn negative (an acceptor level), but not on whether it can also turn positive (a donor level): in r²SCAN it is stable at a charge of 0 and −2; in HSE06 and DD-RSH-CAM at +1, 0 and −2. A level counts here however deep it is, and needn't dope the crystal. In r²SCAN a state at a disputed charge isn't counted, so that difference may not be real. Further charges may be stable in each. Of the levels that can be compared, (+1/0) differs most: HSE06 and DD-RSH-CAM put it 8% and 24% of the way up their gaps, and differ by 16% of the gap. These results aren't independent: the hybrids start from r²SCAN's structures and spins, or from each other's, and try no other charge, and r²SCAN takes HSE06's band edges.", "formation_energy_from_the_elements_in_mid_gap": {"about": "The guest comes from its element at 0 K, and any atom that it replaces returns to its own, so no compound limits their chemical potentials. The Fermi level is in the middle of HSE06's gap, and each method has its own lowest charge there. The elements have r²SCAN's structures and magnetic orders in each method, but for weak moments and moves worth under 0.05 eV, and any change that r²SCAN found in a larger supercell is added in each. Unless it's noted otherwise, the r²SCAN and rev-vdW-DF2 values are VASP's, shifted by our DFT code's difference from it on single points in r²SCAN. The HSE06 value comes from the same code and supercells as its levels, with no dispersion forces. The rev-vdW-DF2 value comes from single points in VASP on r²SCAN's structures and spins, at each charge within 0.5 eV of the lowest in r²SCAN. HSE06's and rev-vdW-DF2's formation energies haven't been checked against measurements.", "r²SCAN": {"program": "VASP, shifted towards our DFT code", "charge": 0, "energy_eV": 4.66}, "HSE06": {"program": "our DFT code", "charge": 0, "energy_eV": 4.86, "by_charge_with_fermi_level_at_valence_band_top_eV": {"+1": 4.29, "0": 4.86, "−2": 17.77}}, "rev-vdW-DF2": {"program": "VASP, shifted towards our DFT code", "charge": 0, "energy_eV": 4.42}, "agreement": {"on_the_sign": "they agree", "spread_eV": 0.44, "spread_as_percent_of_the_mean_size": 9}}, "explaining_quantities": {"about": "These are for the first supercell, and the charges that came out stable, except those whose energy is only an estimate. Each functional relaxes from the last one's structure, and stops once it's predicted to gain under 8 meV more (16 in r²SCAN, after its first step), so distances may be a few hundredths of an Å off its own minimum, or still the last one's. One k-point can split bonds that should be equal, by as much as 6% for a soft centre in a narrow gap, and so a splitting of that size doesn't show a real distortion. A guest's move off its site may be false too. Orbitals are Kohn–Sham ones at the supercell's one k-point, which misses the band edges, and count from that functional's own valence-band top with no correction for the cell's charge, so they aren't transition levels. The nearest atoms needn't all be bonded.", "host_band_edges_on_r²SCAN's_structure_with_the_mean_potentials_aligned": {"r²SCAN": {"valence_band_top_eV": 0.0, "conduction_band_bottom_eV": 5.5}, "HSE06": {"valence_band_top_eV": -0.74, "conduction_band_bottom_eV": 5.89}}, "host_static_permittivity_in_r²SCAN_principal_values": [11.8, 12.6, 12.6], "r²SCAN": {"moments_and_shares": "within VASP's atomic spheres", "by_charge": {"0": {"no_atom_moved_in_this_functional": true, "nearest_atoms_Å": {"F": [2.44, 2.45, 2.46, 2.46, 2.46, 2.46], "O": [2.46, 2.47], "Y": [2.86, 2.88, 2.88, 2.88]}, "largest_move_of_a_host_atom_Å": 0.18, "the_cell's_moment_μB": 0, "highest_filled_orbital": {"eV": 0.17, "percent_on_the_guest": 10}, "lowest_empty_orbital": {"eV": 5.56, "percent_on_the_guest": 0}}, "-2": {"nearest_atoms_Å": {"F": [2.45, 2.45, 2.45, 2.45, 2.46, 2.46], "O": [2.47, 2.47], "Y": [2.85, 2.85, 2.87, 2.87]}, "largest_move_of_a_host_atom_Å": 0.22, "the_cell's_moment_μB": 0, "highest_filled_orbital": {"eV": 4.47, "percent_on_the_guest": 0}, "lowest_empty_orbital": {"eV": 5.64, "percent_on_the_guest": 0}}}}, "HSE06": {"moments_and_shares": "Hirshfeld's and Voronoi's, in our DFT code", "by_charge": {"+1": {"nearest_atoms_Å": {"O": [2.31, 2.31], "F": [2.46, 2.46, 2.46, 2.46, 2.47, 2.47]}, "largest_move_of_a_host_atom_Å": 0.17, "the_cell's_moment_μB": 1, "moment_on_the_guest_μB": 0.14, "highest_filled_orbital": {"eV": 0.14, "percent_on_the_guest": 3}, "lowest_empty_orbital": {"eV": 1.61, "percent_on_the_guest": 14}}, "0": {"no_atom_moved_in_this_functional": true, "nearest_atoms_Å": {"F": [2.44, 2.45, 2.46, 2.46, 2.46, 2.46], "O": [2.47, 2.47], "Y": [2.87, 2.88, 2.88, 2.88]}, "largest_move_of_a_host_atom_Å": 0.18, "the_cell's_moment_μB": 0, "highest_filled_orbital": {"eV": 0.09, "percent_on_the_guest": 9}, "lowest_empty_orbital": {"eV": 6.68, "percent_on_the_guest": 1}}, "-2": {"nearest_atoms_Å": {"F": [2.45, 2.45, 2.46, 2.46, 2.46, 2.46], "O": [2.46, 2.46], "Y": [2.86, 2.86, 2.88, 2.88]}, "largest_move_of_a_host_atom_Å": 0.24, "the_cell's_moment_μB": 0, "highest_filled_orbital": {"eV": 4.99, "percent_on_the_guest": 1}, "lowest_empty_orbital": {"eV": 6.76, "percent_on_the_guest": 0}}}}, "DD-RSH-CAM": {"moments_and_shares": "Hirshfeld's and Voronoi's, in our DFT code", "by_charge": {"+1": {"nearest_atoms_Å": {"O": [2.23, 2.47], "F": [2.45, 2.45, 2.45, 2.48, 2.48, 2.48]}, "largest_move_of_a_host_atom_Å": 0.2, "the_cell's_moment_μB": 1, "moment_on_the_guest_μB": 0.09, "highest_filled_orbital": {"eV": -0.02, "percent_on_the_guest": 0}, "lowest_empty_orbital": {"eV": 4.85, "percent_on_the_guest": 10}}, "0": {"nearest_atoms_Å": {"F": [2.45, 2.45, 2.45, 2.45, 2.46, 2.46], "O": [2.46, 2.47], "Y": [2.88, 2.89, 2.89, 2.89]}, "largest_move_of_a_host_atom_Å": 0.17, "the_cell's_moment_μB": 0, "highest_filled_orbital": {"eV": 0.05, "percent_on_the_guest": 9}, "lowest_empty_orbital": {"eV": 8.56, "percent_on_the_guest": 1}}, "-2": {"nearest_atoms_Å": {"F": [2.46, 2.46, 2.46, 2.46, 2.47, 2.47], "O": [2.47, 2.47], "Y": [2.86, 2.86, 2.88, 2.88]}, "largest_move_of_a_host_atom_Å": 0.24, "the_cell's_moment_μB": 0, "highest_filled_orbital": {"eV": 5.75, "percent_on_the_guest": 1}, "lowest_empty_orbital": {"eV": 8.68, "percent_on_the_guest": 0}}}}}, "structure": {"host": {"relaxed_in": "r²SCAN", "relaxed_by": "our DFT code", "cell": {"a": 3.796, "c": 18.899}, "sites": [["Y", "6c", 0, 0, 0.2415], ["O", "6c", 0, 0, 0.1213], ["F", "6c", 0, 0, 0.3695]], "starting_structure": "a measured one from the Crystallography Open Database"}, "defect_in_r²SCAN": {"supercell_vectors_Å": [[7.592, -6.575, 0.0], [-7.592, -2.192, 6.3], [-1.898, -7.671, -6.3]], "the_16_nearest_atoms_from_the_guest_by_charge_Å": {"0": [["F", 0.01, -2.33, -0.74], ["F", -2.04, -1.15, 0.71], ["F", 2.04, -1.16, 0.71], ["F", 2.02, 1.19, -0.74], ["F", 0.01, 2.35, 0.72], ["O", 0.0, 0.02, 2.46], ["F", -2.02, 1.19, -0.74], ["O", 0.0, 0.01, -2.47], ["Y", 0.0, -2.22, 1.81], ["Y", -1.93, -1.1, -1.82], ["Y", 1.93, 1.13, 1.81], ["Y", 1.93, -1.11, -1.82], ["Y", -1.93, 1.13, 1.81], ["Y", 0.01, 2.24, -1.82], ["O", -1.89, -3.28, 2.3], ["F", 0.01, -4.37, 0.71]], "-2": [["F", 0.0, 2.33, 0.75], ["F", 0.0, -2.33, -0.75], ["F", -2.05, -1.14, 0.7], ["F", 2.05, 1.14, -0.71], ["F", 2.06, -1.14, 0.7], ["F", -2.06, 1.15, -0.71], ["O", 0.0, 0.03, 2.47], ["O", 0.0, -0.03, -2.47], ["Y", -1.91, -1.1, -1.8], ["Y", 1.92, 1.1, 1.8], ["Y", -1.94, 1.11, 1.8], ["Y", 1.94, -1.1, -1.8], ["Y", 0.0, -2.36, 1.88], ["Y", 0.01, 2.36, -1.89], ["O", 2.0, -3.22, 2.27], ["O", -2.0, 3.22, -2.28]]}}}, "notes": {"on all the methods": ["Charges from +2 to −2 were calculated, in a supercell of 66 atoms whose images lie 10.0 Å apart. There, at one mean-value k-point, away from Γ, VASP relaxed 108 defect structures with PBEsol, and then, with r²SCAN, the best at each charge that the defect held. A relaxation stops, often at its first step in the second functional, once it is predicted to gain under 4 meV more in the first or 8 meV in the second (16 after its first step), and that gain is counted. One that runs out of steps may have up to 50 meV left. The size correction (after Kumagai and Oba) uses a static permittivity of 11.8 to 12.6 by axis. Of the structures in PBEsol, 96 began from random places, at charges of +1, 0, −1 and −2, and three of these came to no usable end. An earlier best structure at each such charge was also relaxed further in PBEsol, towards a tolerance of 0.2 meV. Where PBEsol left other forms near the best there, the lowest few were relaxed in r²SCAN too. That stage found no clearly lower state that is counted.", "Only its likeliest places and some random ones were calculated, so a lower one may have been missed.", "A guest that takes a host atom's site, and leaves that atom between the others, can count as this defect too, but the search often misses such forms. The values aren't compared with those of the two as separate defects, which may cost less.", "Only the nearest neighbours are listed, so longer bonds may be left out.", "Every value leaves out spin–orbit coupling, which in r²SCAN hardly changes the host's gap.", "The host was relaxed with its symmetry kept. On a coarser k-mesh that both codes took, VASP's gap with the supercell's PAW files differs from our DFT code's in HSE06 by −0.002 eV (+0.0%), and in DD-RSH-CAM by +0.013 eV (+0.2%).", "DD-RSH-CAM's share of exact exchange comes from the electronic permittivity in r²SCAN, and wasn't made self-consistent. Fitted to the screening in the random-phase approximation on r²SCAN's bands, its inverse range is 1.47 Å⁻¹.", "The search can still miss a lower structure. In 91 settled defects of a random sample, twelve further random starting structures at each charge that they held lowered the least energy at some Fermi level by over 0.1 eV in 11, in r²SCAN's first supercell. The median of those falls was 0.4 eV (17% of the gap), and the largest 1.9 eV. Counting unstable charges too, 27 of 424 states fell by over 0.1 eV. This record's search had one more round than was tested there, and how often that still misses a structure wasn't measured.", "To scale any error here, 0.1 eV is 1.5% of this crystal's gap in HSE06. The tests and other runs of ours that the methods' notes cite mostly used earlier builds of the programs."], "on r²SCAN": ["Where this defect is negative, the Ar atom itself probably stays neutral, and the carriers lie mostly on the host's atoms, so those levels aren't Ar's own. It wasn't tested whether the same distortion would hold them without the Ar, and no barrier to it was calculated.", "Aligned by the mean electrostatic potential, HSE06's valence-band top lies 0.74 eV below r²SCAN's, and its conduction-band bottom 0.39 eV above r²SCAN's, whose gap is 5.50 eV with the supercell's settings. Unless it is said below, a deep level stays put while those edges move, so its depth changes by that edge's shift.", "With r²SCAN, VASP also relaxed the states that are stable or nearly so in a larger supercell, of 132 atoms whose images lie 12.8 Å apart, and corrected them likewise. That changed their energies by −0.01 eV at +1, −0.06 eV at 0 and +0.55 eV at −2. One more state was run in that cell, but at a charge of −1, a carrier that was held in the first cell didn't stay localised there by our test, which can be too strict, so its energy is less sure. The results include those changes, while the structures and the relaxation that follows a capture are the first cell's. Any other charge takes the change of the nearest one that was repeated. Counting from the valence-band top, the first cell alone gave (+1/0) at 0.17 eV; (0/−2) at 6.10 eV. A still larger cell might move (0/−2) by up to as much again, either way.", "The level (0/−2) takes more than one electron at once, but there the charge −1 lies 0.01 eV higher, so near that a negative U isn't shown.", "At a charge of 0, it has 6 F at 2.45 Å, 2 O at 2.46 Å and 6 Y at 2.88 Å. At a charge of −2, it has 6 F at 2.45 Å, 2 O at 2.47 Å and 4 Y at 2.86 Å.", "The following capture's numbers are only for information, and aren't settled, since a carrier didn't stay localised in the larger supercell. At a charge of −2 the defect can capture a hole from the valence-band top, which frees 6.39 eV. The atoms then move, by 1.7 amu^½ Å in mass-weighted distance, and give 0.85 eV to phonons, so the emission peaks at 5.54 eV. Of that relaxation, 0.29 eV is the correction for the cell's size, mostly for the ions' polarisation beyond it. The motion and its forces are only those within the cell. By the forces that set off that motion, the phonons' mean energy is 59 meV, and so the Huang–Rhys factor is 15. That makes the band 0.53 eV wide at half its height in the cold, and 0.58 eV at 300 K. The two states' parabolas cross 9.0 eV up, which is the classical barrier to capture without light. Any error in HSE06's gap passes into these energies. This capture is at the level (−1/−2), 6.39 eV above the valence-band top and 0.25 eV below the conduction-band bottom. That isn't among the levels above, since the state at a charge of −1 misses being stable by 0.01 eV where it comes nearest. In that state, with one unpaired electron and 64% of the atoms' spin on six Y, it has 6 F at 2.45 Å, 2 O at 2.47 Å and 6 Y at 2.86 to 2.96 Å.", "That near the conduction-band bottom, and at so high a charge, (0/−2) may not lie in the gap at all, given the error of the correction for the cell's size.", "These further numbers aren't settled. A state at a charge of +1 isn't counted, since a carrier is too loosely held for this method to be trusted on its energy. If it is counted, then by r²SCAN's own states, at +1, 0, −1 and −2, (+1/0) lies 0.11 eV above the valence-band top. A carrier in a wide orbital is counted from its band edge there, and moves with it from r²SCAN to HSE06. The energy of so spread a hole depends on the cell. At its one k-point, the perfect crystal's highest filled level lies 0.02 eV below the valence-band top.", "The level (0/−2) lies inside r²SCAN's own conduction band, and would leave the gap if it moved with that edge to HSE06's. By this method, the last electron at a charge of −2 is bound hardly more deeply, if at all, than one that traps itself in the perfect crystal, which gains perhaps 0.66 eV with its self-interaction avoided. So it may belong or pass to the host, and that charge may not be stable. HSE06 often makes so wide a gap too narrow, by a few tenths of an eV or, in the widest, by over 2 eV, so levels may lie further from one edge or both than is given, and one just inside the true gap may be missed. The edges' error also passes into the formation energies of charged states, and of those with a shallow or localised carrier.", "The chemical potentials rest on energies at 0 K in r²SCAN, by our DFT code, of the elements, the host and any competing phases, each relaxed within its symmetry and searched for lower magnetic states in small cells. Those phases were picked from lists of known and predicted crystals by earlier calculations and learned potentials' estimates, so one may have been missed. Unmeasured cells that seem to be only the host with a little of the guest weren't counted."], "on HSE06": ["Where this defect is positive or negative, the Ar atom itself probably stays neutral, and the carriers lie mostly on the host's atoms, so those levels aren't Ar's own. It wasn't tested whether the same distortion would hold them without the Ar, and no barrier to it was calculated.", "Our DFT code then relaxed the perfect cell and four of the defect's structures in HSE06, on the same lattice. The perfect cell's atoms moved by up to 0.01 Å, which gained 0.02 eV, and the defect's structures were given the same moves beforehand. The valence-band top and the gap of 6.64 eV are HSE06's by our DFT code for the crystal's own cell, whose atoms were relaxed likewise, but on a k-mesh and with its symmetry kept. That hardly changed the gap.", "At each structure's end our DFT code searched for a lower electronic state, with the net spin free. The atoms were held in that search, so it can miss a state that is lower only once they have moved. For the states that count it found none more than 0.03 eV lower.", "With r²SCAN, VASP also relaxed the states that are stable or nearly so in a larger supercell, of 132 atoms whose images lie 12.8 Å apart, and corrected them likewise. That changed their energies by −0.01 eV at +1, −0.06 eV at 0 and +0.55 eV at −2. One more state was run in that cell, but at a charge of −1, a carrier that was held in the first cell didn't stay localised there by our test, which can be too strict, so its energy is less sure. HSE06 wasn't run in that cell, and its energies at those charges are given the same changes. A still larger cell might move a level by up to as much again, either way. Any other charge takes the change of the nearest one that was repeated.", "As the Fermi level rises through the gap, the defect's charge goes from +1 to 0, then −2. (+1/0) lies 0.56 eV above the valence-band top and 6.07 eV below the conduction-band bottom. (0/−2) lies 6.46 eV above the valence-band top and 0.18 eV below the conduction-band bottom. It takes more than one electron at once, but there the charge −1 lies 0.04 eV higher, so near that a negative U isn't shown.", "Counting from the valence-band top, the study from r²SCAN's energies, in the same gap, has (0/−2) at 6.40 eV.", "At a charge of 0, it has 6 F at 2.45 Å, 2 O at 2.47 Å and 6 Y at 2.88 Å. At a charge of +1, with one unpaired electron and 73% of the atoms' spin on two O, it has 2 O at 2.31 Å and 6 F at 2.46 Å. At a charge of −2, it has 6 F at 2.46 Å, 2 O at 2.46 Å and 4 Y at 2.87 Å.", "The defect's own relaxation in HSE06 gained 0.02 eV at +1, 0.00 eV at 0, 0.01 eV at −1 and 0.01 eV at −2.", "At a charge of +1 the defect can capture an electron from the conduction-band bottom, which frees 6.07 eV. The atoms then move, by 2.4 amu^½ Å in mass-weighted distance, and give 1.22 eV to phonons, so the emission peaks at 4.86 eV. Of that relaxation, 0.42 eV is the correction for the cell's size, mostly for the ions' polarisation beyond it. The motion and its forces are only those within the cell. By the forces that set off that motion, the phonons' mean energy is 56 meV, and so the Huang–Rhys factor is 22. That makes the band 0.61 eV wide at half its height in the cold, and 0.69 eV at 300 K. The two states' parabolas cross 4.8 eV up, which is the classical barrier to capture without light. Any error in HSE06's gap passes into these energies. Stiff modes rule the phonons' mean energy, so the Huang–Rhys factor is a lower bound. This hybrid's light, as it's calculated here, wasn't checked against measurement.", "That near the conduction-band bottom, and at so high a charge, (0/−2) may not lie in the gap at all, given the error of the correction for the cell's size.", "In the study in r²SCAN, the last electron at a charge of −2 is bound hardly more deeply, if at all, than one that traps itself in the perfect crystal, which gains perhaps 0.66 eV with its self-interaction avoided. So it may belong or pass to the host, and that charge may not be stable. The study in r²SCAN doesn't count a charge of +1, since a carrier is too loosely held there. By that study one hole traps itself in the perfect crystal, and gains 0.97 eV. So the last hole may belong or pass to the host, and that charge may not be stable. HSE06 often makes so wide a gap too narrow, by a few tenths of an eV or, in the widest, by over 2 eV, so levels may lie further from one edge or both than is given, and one just inside the true gap may be missed.", "The search can miss holes that are trapped on separate anions, and the hybrid was given a further start for them only where its notes say so, on one choice of atoms. So a state with several holes may lie lower than any here, by some tenths of an eV or more, which would move or add levels on the valence band's side."], "on DD-RSH-CAM": ["Where this defect is positive or negative, the Ar atom itself probably stays neutral, and the carriers lie mostly on the host's atoms, so those levels aren't Ar's own. It wasn't tested whether the same distortion would hold them without the Ar, and no barrier to it was calculated.", "Our DFT code then relaxed the perfect cell and four of the defect's structures in DD-RSH-CAM, on the same lattice. The perfect cell's atoms moved by up to 0.01 Å, which gained 0.02 eV, and the defect's structures were given the same moves beforehand. The valence-band top and the gap of 8.52 eV are DD-RSH-CAM's by our DFT code for the crystal's own cell, whose atoms were relaxed likewise, but on a k-mesh and with its symmetry kept. That hardly changed the gap. DD-RSH-CAM's share of exact exchange falls from 100% at short range to 31% at long range, which is the inverse of the crystal's electronic permittivity, and is half way between at 0.3 Å.", "At each structure's end our DFT code searched for a lower electronic state, with the net spin free. The atoms were held in that search, so it can miss a state that is lower only once they have moved. For the states that count it found none more than 0.03 eV lower.", "With r²SCAN, VASP also relaxed the states that are stable or nearly so in a larger supercell, of 132 atoms whose images lie 12.8 Å apart, and corrected them likewise. That changed their energies by −0.01 eV at +1, −0.06 eV at 0 and +0.55 eV at −2. One more state was run in that cell, but at a charge of −1, a carrier that was held in the first cell didn't stay localised there by our test, which can be too strict, so its energy is less sure. DD-RSH-CAM wasn't run in that cell, and its energies at those charges are given the same changes. A still larger cell might move a level by up to as much again, either way. Any other charge takes the change of the nearest one that was repeated.", "As the Fermi level rises through the gap, the defect's charge goes from +1 to 0, then −2. (+1/0) lies 2.05 eV above the valence-band top and 6.47 eV below the conduction-band bottom. (0/−2) lies 7.76 eV above the valence-band top and 0.77 eV below the conduction-band bottom. It takes more than one electron at once, but there the charge −1 lies 0.03 eV higher, so near that a negative U isn't shown.", "Counting from the valence-band top, the study from r²SCAN's energies, in HSE06's gap of 6.6 eV, has (0/−2) at 6.40 eV. That puts (0/−2) 0.24 eV below HSE06's conduction-band bottom.", "At a charge of 0, it has 6 F at 2.46 Å, 2 O at 2.46 Å and 6 Y at 2.89 Å. At a charge of +1, with one unpaired electron and 79% of the atoms' spin on one O, it has 2 O at 2.23 to 2.47 Å and 6 F at 2.45 to 2.48 Å. At a charge of −2, it has 6 F at 2.46 Å, 2 O at 2.47 Å and 4 Y at 2.87 Å.", "The defect's own relaxation in DD-RSH-CAM gained 0.50 eV at +1, 0.01 eV at 0, 0.02 eV at −1 and 0.03 eV at −2.", "At a charge of +1 the defect can capture an electron from the conduction-band bottom, which frees 6.47 eV. The atoms then move, by 3.1 amu^½ Å in mass-weighted distance, and give 1.76 eV to phonons, so the emission peaks at 4.71 eV. Of that relaxation, 0.44 eV is the correction for the cell's size, mostly for the ions' polarisation beyond it. The motion and its forces are only those within the cell. By the forces that set off that motion, the phonons' mean energy is 49 meV, and so the Huang–Rhys factor is 36. That makes the band 0.69 eV wide at half its height in the cold, and 0.80 eV at 300 K. The two states' parabolas cross 3.2 eV up, which is the classical barrier to capture without light. Any error in DD-RSH-CAM's gap passes into these energies. Stiff modes rule the phonons' mean energy, so the Huang–Rhys factor is a lower bound. This hybrid's light, as it's calculated here, wasn't checked against measurement.", "In the study in r²SCAN, the last electron at a charge of −2 is bound hardly more deeply, if at all, than one that traps itself in the perfect crystal, which gains perhaps 0.66 eV with its self-interaction avoided. So it may belong or pass to the host, and that charge may not be stable. The study in r²SCAN doesn't count a charge of +1, since a carrier is too loosely held there. By that study one hole traps itself in the perfect crystal, and gains 0.97 eV. So the last hole may belong or pass to the host, and that charge may not be stable. In our tests on oxides of Zn, Cd or main-group metals, DD-RSH-CAM's gap was usually wider than the measured one, in nine of them by 0.7 eV on average. So this gap may be too wide, and levels may lie nearer one edge or both than is given.", "The search can miss holes that are trapped on separate anions, and the hybrid was given a further start for them only where its notes say so, on one choice of atoms. So a state with several holes may lie lower than any here, by some tenths of an eV or more, which would move or add levels on the valence band's side."]}, "run_times": ["HSE06 single point, with a search for lower states, in our DFT code, 2 runs (66 to 67 atoms): 145 to 251 s each on 8 vCPUs (AMD EPYC).", "HSE06 relaxation, with a search for lower states, in our DFT code, 5 runs (66 to 67 atoms): 174 to 899 s each on 8 vCPUs (AMD EPYC, Intel Xeon).", "HSE06 band edges of the host in our DFT code (6 atoms): 12 s on 16 vCPUs (AMD EPYC).", "HSE06 relaxation of the host's own cell in our DFT code (6 atoms): 43 s on 8 vCPUs (AMD EPYC).", "HSE06 band edges of the host in our DFT code (6 atoms): 22 s on 8 vCPUs (AMD EPYC).", "DD-RSH-CAM single point, with a search for lower states, in our DFT code, 2 runs (66 to 67 atoms): 209 to 415 s each on 8 vCPUs (AMD EPYC).", "DD-RSH-CAM relaxation, with a search for lower states, in our DFT code, 5 runs (66 to 67 atoms): 368 to 1,801 s each on 8 vCPUs (AMD EPYC, Intel Xeon).", "DD-RSH-CAM band edges of the host in our DFT code (6 atoms): 27 s on 16 vCPUs (AMD EPYC).", "DD-RSH-CAM relaxation of the host's own cell in our DFT code (6 atoms): 59 s on 8 vCPUs (AMD EPYC).", "DD-RSH-CAM band edges of the host in our DFT code (6 atoms): 104 s on 8 vCPUs (Intel Xeon).", "HSE06 single point of a reference in our DFT code (1 atoms): 6 s on 8 vCPUs (AMD EPYC).", "r²SCAN single point, with a search for lower states, in our DFT code, 3 runs (66 to 67 atoms): 31 to 180 s each on 8 vCPUs (AMD EPYC, Intel Xeon).", "r²SCAN single point of a reference in our DFT code (1 atoms): 11 s on 8 vCPUs (Intel Xeon)."]}